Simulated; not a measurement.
{"formula": "GaNb(PO4)2(SO4)", "space_group": "Cc", "property": "piezoelectric response", "method": {"name": "r²SCAN, from the Berry phases and stresses of strained cells, the Born charges and the vibrations at Γ, at 0 K", "program": "dft", "known_error": "In our tests of r²SCAN on three crystals like wurtzite, d₃₃ was 2 to 20% from the measured one, and a soft crystal's coefficients, or those whose electrons' and atoms' parts largely cancel, can be much further off."}, "notes": ["The remaining notes are on the crystal's structure and ground state.", "In a wide-gap oxide of Ti, V, Nb, Ta, Mo or W, the gap in r²SCAN is typically 0 to 15% below the measured edge of absorption, by our tests."], "values": {"largest_longitudinal_e_C_per_m2": null, "largest_longitudinal_d_pC_per_N": null, "largest_shear_d_pC_per_N": null, "size_of_hydrostatic_d_pC_per_N": null, "largest_longitudinal_g_mV_m_per_N": null, "largest_thickness_coupling_k2_percent": null, "largest_shear_thickness_coupling_k2_percent": null, "largest_clamped_film_e31f_C_per_m2": null, "largest_harvesting_figure_GPa": null, "e_C_per_m2": null, "d_pC_per_N": null}, "structure": {"cell": {"a": 14.793, "b": 8.553, "c": 8.835, "beta": 124.46}, "sites": [["Ga", "4a", -0.0067, 0.2482, -0.0013], ["Nb", "4a", 0.2157, 0.2589, 0.644], ["P", "4a", 0.0944, 0.4709, 0.8119], ["P", "4a", 0.4637, 0.4081, 0.8041], ["S", "4a", 0.2527, 0.1081, 0.3243], ["O", "4a", 0.0393, 0.3662, 0.8701], ["O", "4a", 0.0178, 0.4278, 0.1504], ["O", "4a", 0.0705, 0.1703, 0.4668], ["O", "4a", 0.1493, 0.1725, 0.1762], ["O", "4a", 0.1833, 0.427, 0.4768], ["O", "4a", 0.1658, 0.3689, 0.7686], ["O", "4a", 0.2692, 0.1291, 0.5046], ["O", "4a", 0.2532, 0.0656, 0.8017], ["O", "4a", 0.3413, 0.1763, 0.32], ["O", "4a", 0.3668, 0.3268, 0.7998], ["O", "4a", 0.4642, 0.4202, 0.3368], ["O", "4a", 0.4488, 0.3765, 0.6237]], "relaxed_in": "r²SCAN", "starting_structure": "a calculated one from the Materials Project"}, "ground_state": {"method": "r²SCAN", "program": "dft", "energy_above_hull_meV_per_atom": 23, "magnetic_order": "none"}, "notes_on_the_results": {"notes": ["No reliable coefficients were found. A vibration at Γ is imaginary, at 33i cm⁻¹, so in r²SCAN the crystal would distort, unless zero-point motion or heat holds it. The response to a strain is given only at a minimum. That vibration's kinetic energy is 97% O. Moving the atoms along the vibration at 33i cm⁻¹ would lower the space group to P1."]}, "run_times": {"this_property": ["r²SCAN DFPT Γ-point phonons, permittivity and Born charges with their ground state (34 atoms, 24 k-points, further k-points of its own for the field's response): 2.0 min on 16 vCPUs (AMD EPYC)."]}}